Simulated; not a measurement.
{"formula": "BaAg4Sn6", "space_group": "P-6m2", "property": "electric field gradients and quadrupole couplings", "method": {"name": "r²SCAN", "program": "dft", "known_error": "In our tests on 74 crystals, 83 quadrupole couplings of various elements lay typically 10% from the measured ones, and within 25% four times in five, though small ones can be far off."}, "notes": ["The gradients are for atoms at rest. Vzz is the tensor's principal value of largest size. A coupling is the size of eQVzz/h, for the isotope's tabulated quadrupole moment Q (Stone, IAEA, INDC(NDS)-0833, 2021). A site's number counts its element's sites in the structure's order.", "Spin–orbit coupling is left out, which can move the gradients at and beside Sn. In our tests it moved some heavy elements' by next to nothing, and Bi's in Bi₂Se₃ by over half.", "The remaining notes are on the crystal's structure and ground state.", "r²SCAN puts grey tin, the reference for Sn, about 0.1 eV per atom too far below white tin, the metal (against the real difference in Mehl et al., arXiv:2010.07168). So a metal's formation energy can be about 0.1 eV too high for each Sn atom, as our fit to measured intermetallics also finds, with a wide scatter. That changes its energy above the hull only where elemental Sn is a competing phase."], "caution": "Some of these results are doubtful; see the notes after them.", "values": {"sites": {"Ba": {"Vzz_1e21_V_per_m2": -1.6, "asymmetry": 0.0, "Vzz_axis": "along c", "isotope": "137Ba", "quadrupole_coupling_size_MHz": 9.16, "highest_NQR_line_MHz": 4.58}, "Ag1": {"Vzz_1e21_V_per_m2": 1.7, "asymmetry": 0.0}, "Ag2": {"Vzz_1e21_V_per_m2": 1.39, "asymmetry": 0.98}, "Sn1": {"Vzz_1e21_V_per_m2": 3.72, "asymmetry": 0.63}, "Sn2": {"Vzz_1e21_V_per_m2": 3.02, "asymmetry": 0.37}}}, "structure": {"cell": {"a": 8.402, "c": 4.527}, "sites": [["Ba", "1a", 0, 0, 0], ["Ag", "1c", "1/3", "2/3", 0], ["Ag", "3k", 0.7894, 0.2106, 0.5], ["Sn", "3j", 0.5311, 0.4689, 0], ["Sn", "3k", 0.1983, 0.8017, 0.5]], "relaxed_in": "r²SCAN", "starting_structure": "a calculated one from the Alexandria database"}, "ground_state": {"method": "r²SCAN", "program": "dft", "energy_above_hull_meV_per_atom": 131, "magnetic_order": "none"}, "notes_on_the_results": {"notes": ["At Ba, a coarser mesh of k-points changes the gradient by 14%.", "At Ag1, Ag2, Sn1 and Sn2, a coarser mesh of k-points may change the gradient by up to a quarter, or by 0.04 × 10²¹ V/m² where it is small.", "Where the asymmetry is near 1, Vzz's sign and axis say little."]}, "run_times": {"this_property": ["r²SCAN single point with electric field gradients (11 atoms, 896 k-points): 16 s on 16 vCPUs (AMD EPYC).", "r²SCAN single point with electric field gradients (11 atoms, 396 k-points): 68 s on 4 vCPUs (Intel Xeon).", "Together these used 8.8 vCPU-minutes."]}}